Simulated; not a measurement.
{"formula": "Mg2TaN3", "space_group": "C2/m", "property": "point defect", "of": {"defect": "Li on Mg's site", "site": ["Mg", "2d", 0, 0.5, 0.5]}, "method": {"name": "HSE06 supercell at one k-point, with the atoms held where r²SCAN left them after a search in PBEsol, and corrected for its size", "program": "VASP 6.6.1, with our DFT code for the band gap and the permittivities, and pydefect 0.10.1 for the correction", "known_error": "Only two deep acceptors' levels were checked, which were 0.06 and 0.13 eV deeper than measured."}, "notes": ["Only the nearest neighbours are listed, so longer bonds may be left out.", "A shallow level's depth isn't the hybrid's own, since the model takes its mass and permittivity from the study in r²SCAN.", "The remaining notes are on the crystal's structure and ground state.", "The gap in r²SCAN is typically 20 to 30% too narrow, by our tests."], "caution": "Some of these results are doubtful; see the notes after them.", "structure": {"cell": {"a": 5.35, "b": 9.251, "c": 5.351, "beta": 109.64}, "sites": [["Mg", "2a", 0, 0, 0], ["Mg", "2d", 0, 0.5, 0.5], ["Mg", "4g", 0, 0.3372, 0], ["Ta", "4h", 0, 0.168, 0.5], ["N", "4i", 0.2308, 0, 0.7377], ["N", "8j", 0.2479, 0.1743, 0.2672]], "relaxed_in": "r²SCAN", "starting_structure": "a guess, made by putting other elements into another crystal's structure, and relaxing or resizing it with learned potentials"}, "values": {"host_band_gap_eV": 2.13, "stable_charges": [0, -1], "transition_levels": [{"charges": "0/-1", "above_valence_band_eV": 0.0, "below_conduction_band_eV": 2.13, "kind": "shallow acceptor"}]}, "ground_state": {"method": "r²SCAN", "program": "our DFT code", "energy_above_hull_meV_per_atom": 0, "magnetic_order": "none"}, "notes_on_the_results": {"notes": ["Charges from +1 to −1 were calculated, in a supercell of 96 atoms whose images lie 10.7 Å apart. There, at one mean-value k-point, away from Γ, VASP relaxed eleven defect structures with PBEsol, and then, with r²SCAN, the best at each charge that the defect held. A relaxation stops, often at its first step in the second functional, once it is predicted to gain under 4 meV more in the first or 8 meV in the second, and that gain is counted. One that runs out of steps may have up to 50 meV left. The size correction (after Kumagai and Oba) uses a static permittivity of 22 to 81 by axis. Of three sites it is on the one that is lowest at a charge of −1, by 0.09 and 0.11 eV in PBEsol. Its other charges were started only there, and on another site its levels may differ.", "VASP then ran HSE06 on two of the defect's structures and on the perfect cell, with the atoms held. Those are the states that were stable in r²SCAN or might become so, and the hybrid hasn't tested any other charge. The valence-band top is the perfect cell's highest level, moved by r²SCAN's step from its k-point to the true top, and the gap of 2.1 eV is HSE06's by our DFT code. These values leave out spin–orbit coupling, which narrows the ground state's gap by 0.03 eV.", "As the Fermi level rises through the gap, the defect's charge goes from 0 to −1. (0/−1) is shallow: no deeper state of its hole was found, and a hydrogen-like model with a calculated band mass of 0.66 free-electron masses binds it by under 0.01 eV. No positive state was found to be stable in the gap.", "Counting from the valence-band top, the study from r²SCAN's energies, in the same gap, has (0/−1) shallow, under 0.01 eV from the valence-band top by a hydrogen-like model.", "At a charge of −1, it has 6 N at 2.22 to 2.26 Å, where Mg had 6 N at 2.21 Å.", "In HSE06 some of the charge is in a band at a charge of 0, so that state is left out.", "These further numbers aren't settled. A state at a charge of 0 isn't counted, since some of the charge is in a band. If it is counted, then by HSE06's own states, at 0 and −1, (0/−1) lies 0.05 eV above the valence-band top. The energy of so spread a hole depends on the cell. At its one k-point, the perfect crystal's highest filled level lies 0.13 eV below the valence-band top, and the hole gains up to 0.13 eV by exchange with itself."]}, "run_times": {"this_property": ["Our DFT code, r²SCAN single point (12 atoms, 84 k-points): 6 s on 4 vCPUs (AMD EPYC).", "Our DFT code, HSE06 single point with band energies (12 atoms, 84 k-points, bands at 2 k-points): 51 s on 16 vCPUs (AMD EPYC).", "Our DFT code, r²SCAN single point with band energies (12 atoms, 180 k-points, bands at 4 k-points): 6 s on 4 vCPUs (AMD EPYC).", "Our DFT code, r²SCAN DFPT Γ-point phonons, permittivity and Born charges with their ground state (12 atoms, 5×5×5 k-mesh, further k-points of its own for the field's response): 26 s on 16 vCPUs (AMD EPYC).", "pydefect, finite-size charge corrections, 13 runs: 2 to 4 s each on 4 vCPUs (AMD EPYC), summing to 39 s.", "Its runs, timed or not, include those on the perfect crystal, and the semilocal search for the defect's structures."]}}